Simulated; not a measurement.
{"formula": "GaAlO3", "space_group": "Pna2_1", "property": "second-order optical susceptibility", "method": {"name": "r²SCAN perturbation theory to third order, for the electrons at low frequency with the ions held", "program": "The DFT code, with our own scripts for the figures over directions", "known_error": "In our tests on 17 crystals with gaps over 1.5 eV in r²SCAN, a main entry was typically 15% from the one measured with infrared light and at worst 3 times it, in NaNO₂, and small entries were far rougher."}, "notes": ["The response has local fields but no excitons, and keeps r²SCAN's own gap, which is about 4.4 eV on its k-mesh, though a mesh can miss the band edges.", "d is half of χ⁽²⁾, in Voigt's notation with x, y and z along a, b and c. Symmetry, and Kleinman's at low frequency, gives the entries that aren't listed, and all change sign in the inverted crystal.", "A powder's d is Kurtz and Perry's root mean square over orientations, which ignores phase matching. The largest d is a size, without its sign.", "Miller's ratio is the powder's d over the cube of the mean linear susceptibility.", "The remaining notes are on the crystal's structure and ground state.", "The gap in r²SCAN is typically 20 to 30% too narrow, by our tests."], "values": {"powder_d_pm_per_V": 0.28, "largest_d_with_pump_and_harmonic_polarised_alike_pm_per_V": 0.57, "light_polarised_for_that_d": "along c", "d_pm_per_V": {"d33": 0.57, "d32": -0.23, "d31": 0.15}, "refractive_indices_for_light_polarised": {"along a": 1.858, "along b": 1.849, "along c": 1.852}, "miller_ratio_pm_per_V": 0.02}, "structure": {"cell": {"a": 4.931, "b": 8.504, "c": 9.164}, "sites": [["Ga", "4a", 0.1726, 0.032, 0], ["Ga", "4a", 0.19, 0.3516, 0.2147], ["Al", "4a", 0.171, 0.3457, 0.7979], ["Al", "4a", 0.1863, 0.6634, 0.9933], ["O", "4a", 0.0064, 0.173, 0.8577], ["O", "4a", 0.009, 0.4894, 0.3686], ["O", "4a", 0.0236, 0.824, 0.8801], ["O", "4a", 0.1439, 0.3354, 0.604], ["O", "4a", 0.1572, 0.6706, 0.629], ["O", "4a", 0.1568, 0.0072, 0.5977]], "relaxed_in": "r²SCAN", "starting_structure": "a calculated one from the Materials Project"}, "ground_state": {"method": "r²SCAN", "program": "dft", "energy_above_hull_meV_per_atom": 27, "magnetic_order": "none"}, "run_times": {"this_property": ["r²SCAN DFPT Raman tensors and χ⁽²⁾ with their ground state (40 atoms, 16 k-points, 45-point k-mesh for the density and further k-points of its own for the field's response): 4.4 min on 16 vCPUs (Intel Xeon)."]}}